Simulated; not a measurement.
{"film": "densified amorphous SiO₂", "guest": "Ag", "charge": "+1", "method": "Plane-wave PAW DFT in our DFT code, at Γ, in fixed periodic cells with one added atom of the guest. Many starts were proposed by a learned potential, and r²SCAN found every structure here, with a cutoff of 330 eV, coarse grids and a held total spin. Energies are single points at those structures, with a free spin and the program's search for lower electronic states, in r²SCAN, r²SCAN+rVV10 and PBEsol at 570 eV, and in HSE06 and DD-PBE0 at 510 eV. (The cutoffs are smooth, and the program's warnings quote their upper ends, 10% higher.) Another method may prefer another site, spin or path than r²SCAN's. DD-PBE0 is PBE0 with 1/ε∞ of exact exchange, here 0.43. A full shell with a wide gap was tested for a magnetic state only in r²SCAN. There is no spin–orbit coupling, and no thermal or zero-point term. A cell's highest filled and lowest empty Kohn–Sham levels are given where they lie at the guest, shifted for its images, which can put them outside the gap.", "cells": "The film is modelled by 5 periodic cells, with no surface, which were chosen from 12 for a low energy and a wide gap. Each was built from chosen groups, with no dangling bond, by Wooten, Winer and Weaire's bond switching on our own rough springs, at a chosen 2.7 g/cm³, so its chemistry is assumed, and a deposited film has more defects. The learned potential PET-MAD-S 1.6 then relaxed each, with or without a brief anneal, and kept whichever of 40 or more local disturbances lowered it, and r²SCAN+rVV10 relaxed it to zero stress. This record uses 2 of them.", "check_against_measurements": "This film and charge haven't been checked. In the method's main check, which it missed, singly charged ions' barriers in SiO₂ and As₂Se₃ were about a quarter too low. Six looser comparisons were from 56% too low to 31% too high, and four disputed or doubtful measurements were missed by factors of 2 to 9.", "known_errors": "Cells' barriers scatter by a median 21% of their mean. A missed chain leaves a barrier too high, and a missed site too low. Searched twice as hard from another seed, 11 barriers under 2.8 eV moved by a mean of 7% (37% at worst). Higher ones are usually too high: 11 moved by a mean of 12% (39% at worst), mostly downwards. The RPA, at r²SCAN's structures, differed from 113 full shells' barriers by a mean of 4%, and VASP's r²SCAN from 14 barriers by 1%. In cells four times as large, 9 barriers at charge +1 moved by a mean of 1.4%, and 3 other saddles weren't found again. Real films have rarer and deeper traps, and other defects, than a few small cells do.", "film_alone": {"atoms_in_a_cell": {"Si": 40, "O": 80}, "density_g_per_cm3": 2.57, "r²SCAN_permittivity_at_Γ_as_a_median_of_three_cells": {"static": 4.32, "optical": 2.33}, "gap_at_Γ_eV": {"r²SCAN": 6.37, "r²SCAN+rVV10": 6.26, "PBEsol": 5.62, "HSE06": 7.54, "DD-PBE0": 10.23}}, "definitions": "A cell's barrier is the highest top on the lowest chain of hops found that takes the guest from its lowest site to a site at least 10 Å away, and counts from the lowest site. The search, in r²SCAN, pulled the guest from the low sites in many directions, ran elastic bands between some of them, converged the saddles that mattered, and relaxed to both sides of each. The other methods were run only at the first site and r²SCAN's one or two highest tops, so they can miss their own highest. It's that atom's own barrier, with no field and no other defect. The charge is the whole cell's, and the barrier has no correction for its images. The film's strain energy is that of its atoms as they stand, with the guest taken away, over the untouched film. Its lasting change compares the last site with the first, each emptied and relaxed. Two of the film's atoms count as bonded up to 0.33 Å over their covalent radii's sum, unless both are Si, Ge, B or P and they share two or more N, O or C neighbours. A bond is listed as broken or made only if their distance also changes by over 0.5 Å, and a metal's contacts with metals, Si or Ge aren't listed.", "this_charge's_mean_energy_over_the_stablest_at_mid-gap_eV": {"r²SCAN": 0.0, "HSE06": 0.0}, "mean_barrier_eV": {"r²SCAN": 0.97, "r²SCAN+rVV10": 0.99, "PBEsol": 0.82, "HSE06": 0.95, "DD-PBE0": 0.93}, "methods_spread_percent_of_r²SCAN's": 18, "methods_agree_on_the_cells'_order": true, "rates": {"about": "log₁₀ of the rate a second of such a move, from each method's mean barrier, with an assumed prefactor of 10¹³ a second, no field, and the film and the charge unchanged. An error of 0.2 eV is 1.5 powers of ten at 400 °C.", "100 °C": {"r²SCAN": -0.1, "r²SCAN+rVV10": -0.4, "PBEsol": 1.9, "HSE06": 0.2, "DD-PBE0": 0.4, "r²SCAN's_slowest_and_fastest_cells": [-4.0, 3.7]}, "400 °C": {"r²SCAN": 5.7, "r²SCAN+rVV10": 5.6, "PBEsol": 6.9, "HSE06": 5.9, "DD-PBE0": 6.0, "r²SCAN's_slowest_and_fastest_cells": [3.6, 7.9]}}, "by_cell": {"cell 1": {"search": "187 pulls and 8 bands met 26 sites and 6 converged saddles, in 3,419 force calls, until nothing was left to try.", "barrier_eV": {"r²SCAN": 0.69, "r²SCAN+rVV10": 0.69, "PBEsol": 0.55, "HSE06": 0.67, "DD-PBE0": 0.62, "RPA on r²SCAN's orbitals, at Γ only, with a screening cutoff of 400 eV": 0.66}, "r²SCAN": {"lowest_site": {"film's_bonds_changed": "none", "neighbours_Å": "O 2.42, O 2.52, O 2.59, O 2.62, O 2.63", "guest's_Bader_charge_e": 0.75, "cell's_moment_μB": 0, "highest_filled_level": {"over_the_film's_valence_edge_eV": -0.33, "share_on_the_guest": 0.69}, "lowest_empty_level": {"over_the_film's_valence_edge_eV": 4.64, "share_on_the_guest": 0.4}, "film's_strain_energy_eV": 0.32, "atoms_within_3.6_Å_of_the_guest_xyz": "O -0.54 1.34 1.93; O -1.66 -1.82 0.52; O -0.20 -0.70 -2.48; O 2.52 0.55 0.49; O 1.30 -2.23 -0.48; O 1.44 1.10 -2.04; O 0.39 -2.31 1.96; Si 2.76 0.79 -1.14; Si -1.22 -2.09 2.06; Si -0.83 2.91 1.48; O -1.87 2.80 0.25; Si 0.61 0.46 -3.31; O -2.66 -1.18 -1.77; Si -3.07 -1.53 -0.26; O -1.60 -0.82 2.97; Si 1.14 -3.23 0.83; Si -1.00 0.62 3.35"}, "highest_top": {"distance_from_the_lowest_site_Å": 7.5, "film's_bonds_changed_since_then": "none", "neighbours_Å": "O 2.16, O 2.23, O 2.46, O 2.61", "guest's_Bader_charge_e": 0.71, "cell's_moment_μB": 0, "highest_filled_level": {"over_the_film's_valence_edge_eV": -0.02, "share_on_the_guest": 0.64}, "lowest_empty_level": {"over_the_film's_valence_edge_eV": 4.93, "share_on_the_guest": 0.3}, "film's_strain_energy_eV": 0.58, "atoms_within_3.6_Å_of_the_guest_xyz": "O 0.72 2.03 -0.21; O -0.52 -1.72 1.32; O 1.18 -1.10 -1.85; O -2.18 0.29 1.42; O -1.51 -2.31 -1.04; Si -0.59 -2.89 0.15; Si -0.06 2.49 -1.60; Si -1.63 -1.00 2.26; O 0.55 1.42 -2.67; Si 2.08 -2.18 -0.99; O -1.67 2.31 -1.49; Si 1.57 0.16 -2.85; O 0.94 -3.11 -0.31; O 2.93 -1.44 0.16; Si 2.04 2.70 0.48"}, "hops": [{"top_eV": 0.58, "neighbours_at_the_top_Å": "O 2.23, O 2.35", "next_site_eV": 0.07, "neighbours_there_Å": "O 2.43, O 2.54, O 2.56, O 2.57", "guest_moves_Å": 6.5, "film's_largest_move_Å": 0.1, "lesser_sites_passed": 1}, {"top_eV": 0.69, "neighbours_at_the_top_Å": "O 2.16, O 2.23, O 2.46, O 2.61", "next_site_eV": 0.27, "neighbours_there_Å": "O 2.33, O 2.38, O 2.42", "guest_moves_Å": 4.2, "film's_largest_move_Å": 0.2}, {"top_eV": 0.57, "neighbours_at_the_top_Å": "O 2.38, O 2.43, O 2.47, O 2.54, O 2.56, O 2.61", "next_site_eV": 0.13, "neighbours_there_Å": "O 2.33, O 2.35, O 2.35, O 2.52", "guest_moves_Å": 2.9, "film's_largest_move_Å": 0.2}], "film's_bonds_changed_at_the_end": "none", "lasting_change_in_the_film_eV": 0.0}}, "cell 2": {"search": "75 pulls and 4 bands met 19 sites and 7 converged saddles, in 1,831 force calls, until nothing was left to try.", "barrier_eV": {"r²SCAN": 1.26, "r²SCAN+rVV10": 1.28, "PBEsol": 1.09, "HSE06": 1.23, "DD-PBE0": 1.24}, "r²SCAN": {"lowest_site": {"film's_bonds_changed": "none", "neighbours_Å": "O 2.37, O 2.44, O 2.44, O 2.67, O 2.70", "guest's_Bader_charge_e": 0.76, "cell's_moment_μB": 0, "highest_filled_level": {"over_the_film's_valence_edge_eV": -0.3, "share_on_the_guest": 0.71}, "lowest_empty_level": {"over_the_film's_valence_edge_eV": 4.83, "share_on_the_guest": 0.34}, "film's_strain_energy_eV": 0.33, "atoms_within_3.6_Å_of_the_guest_xyz": "O -1.85 -1.16 0.92; O 1.86 0.14 1.56; O 0.32 0.76 -2.29; O -2.49 0.66 -0.70; O -0.47 0.59 2.59; O 0.18 2.86 -0.70; O 0.36 -1.95 -2.21; O 2.91 -0.07 -0.76; Si 1.10 0.80 2.83; Si -0.08 -0.64 -3.09; Si -3.11 -0.68 -0.01; Si 0.81 2.32 -2.11; Si 3.12 -0.57 0.78; Si -1.86 -2.67 1.53"}, "highest_top": {"distance_from_the_lowest_site_Å": 5.4, "film's_bonds_changed_since_then": "none", "neighbours_Å": "O 2.18, O 2.29, O 2.35, O 2.62", "guest's_Bader_charge_e": 0.71, "cell's_moment_μB": 0, "highest_filled_level": {"over_the_film's_valence_edge_eV": -0.41, "share_on_the_guest": 0.59}, "lowest_empty_level": {"over_the_film's_valence_edge_eV": 4.69, "share_on_the_guest": 0.34}, "film's_strain_energy_eV": 0.84, "atoms_within_3.6_Å_of_the_guest_xyz": "O 0.07 0.10 2.18; O 1.15 0.89 -1.77; O 0.18 -1.58 -1.73; O -1.31 -1.96 1.14; Si 0.23 -0.17 -2.62; O 0.41 2.49 0.99; Si -1.04 -1.09 2.51; Si 0.08 1.74 2.40; O -1.25 0.39 -2.77; O -3.06 -1.20 -0.56; Si 2.57 1.72 -1.76"}, "hops": [{"top_eV": 1.26, "neighbours_at_the_top_Å": "O 2.18, O 2.29, O 2.35, O 2.62", "next_site_eV": 0.4, "neighbours_there_Å": "O 2.25, O 2.46, O 2.51, O 2.55, O 2.65", "guest_moves_Å": 6.7, "film's_largest_move_Å": 0.1}, {"top_eV": 0.95, "neighbours_at_the_top_Å": "O 2.14, O 2.15, O 2.44, O 2.64", "next_site_eV": 0.34, "neighbours_there_Å": "O 2.40, O 2.44, O 2.46, O 2.56, O 2.60, O 2.64", "guest_moves_Å": 3.1, "film's_largest_move_Å": 0.1}, {"top_eV": 0.57, "neighbours_at_the_top_Å": "O 2.29, O 2.39, O 2.43, O 2.59", "next_site_eV": 0.41, "neighbours_there_Å": "O 2.49, O 2.50, O 2.57, O 2.63", "guest_moves_Å": 2.6, "film's_largest_move_Å": 0.1}], "film's_bonds_changed_at_the_end": "none", "lasting_change_in_the_film_eV": 0.0}}}, "run_times": ["further relaxations at one charge, in r²SCAN at the searches' cutoff, in our DFT code, 2 runs (121 atoms): 46 to 57 s each on one H100.", "a stretch of the search for hops, in r²SCAN at the searches' cutoff, in our DFT code, 2 runs (121 atoms): 200 to 426 s each on one H100.", "bands that could complete a lower chain, in r²SCAN at the searches' cutoff, in our DFT code (121 atoms): 25 s on one H100.", "single points in r²SCAN, with the search for lower states, in our DFT code, 4 runs (120 to 121 atoms): 93 to 340 s each on 8 vCPUs (AMD EPYC 9755).", "single points in r²SCAN, then r²SCAN+rVV10, then PBEsol, with the search for lower states, in our DFT code, 5 runs (121 atoms): 96 to 157 s each on 8 vCPUs (AMD EPYC 9755).", "single points in HSE06, then DD-PBE0, with the search for lower states, in our DFT code, 5 runs (121 atoms): 17 to 28 s each on one H100.", "relaxations of the film with the guest taken out, in r²SCAN at the searches' cutoff, in our DFT code, 2 runs (120 atoms): 118 to 124 s each on 4 vCPUs (AMD EPYC 9755).", "single point with r²SCAN, then the RPA, in our DFT code, 3 runs (121 atoms): 44 to 46 s each on one H100."]}